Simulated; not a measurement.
{"formula": "Sr4Ta2O9", "space_group": "P2_1/c", "property": "effective masses", "method": {"name": "r²SCAN without spin–orbit coupling or phonons, as the bare bands' conductivity masses, averaged over each edge's carriers at 300 K", "program": "The DFT code and BoltzTraP2 26.3.1", "known_error": "We have no test on bands as narrow as its holes', whose masses depend strongly on the functional, and whose real carriers often hop as small polarons, while in our tests the electrons' masses of 12 semiconductors were 8% off HSE06's."}, "notes": ["A carrier's mass is the harmonic mean over directions.", "The distance to the next band is the least at one k-point, among the states within 0.1 eV of the edge.", "A density-of-states mass gives the effective density of states at 300 K, and can lie under the conductivity mass where a band isn't parabolic.", "Spin–orbit coupling on its heavy atoms can change the masses markedly.", "The remaining notes are on the crystal's structure and ground state.", "In a wide-gap oxide of Ti, V, Nb, Ta, Mo or W, the gap in r²SCAN is typically 0 to 15% below the measured edge of absorption, by our tests."], "values": {"electron_mass_mₑ": 1.1, "electron_masses_by_direction_mₑ": {"at 19° from a": 0.92, "along b": 1.2, "at 19° from the normal to the ab plane": 1.4}, "electron_density_of_states_mass_mₑ": 1.1, "effective_density_of_conduction_states_at_300_K_per_cm3": 2.7e+19, "conduction_bottom_at": "Γ", "distance_to_the_next_conduction_band_eV": 0.05, "hole_mass_mₑ": 6.4, "hole_masses_by_direction_mₑ": {"at 4° from a": 5.0, "along b": 6.0, "at 4° from the normal to the ab plane": 9.4}, "hole_density_of_states_mass_mₑ": 5.7, "effective_density_of_valence_states_at_300_K_per_cm3": 3.4e+20, "valence_top_at": "Γ", "distance_to_the_next_valence_band_eV": 0.0}, "structure": {"cell": {"a": 10.125, "b": 5.775, "c": 17.774, "beta": 124.05}, "sites": [["Sr", "2a", 0, 0, 0], ["Sr", "2d", 0.5, 0, 0.5], ["Sr", "4e", 0.0483, 0.0167, 0.3962], ["Sr", "4e", 0.2746, 0.0016, 0.2657], ["Sr", "4e", 0.3896, 0.0132, 0.0789], ["Ta", "4e", 0.1711, 0.5072, 0.3337], ["Ta", "4e", 0.3352, 0.5102, 0.1671], ["O", "4e", 0.0349, 0.7127, 0.7512], ["O", "4e", 0.1132, 0.5963, 0.4155], ["O", "4e", 0.1781, 0.1693, 0.5642], ["O", "4e", 0.2034, 0.7167, 0.6276], ["O", "4e", 0.2342, 0.0666, 0.7402], ["O", "4e", 0.2653, 0.2257, 0.3993], ["O", "4e", 0.3634, 0.6817, 0.3962], ["O", "4e", 0.4382, 0.5988, 0.1082], ["O", "4e", 0.4818, 0.2253, 0.2241]], "relaxed_in": "r²SCAN", "starting_structure": "a calculated one from the Alexandria database"}, "ground_state": {"method": "r²SCAN", "program": "dft", "energy_above_hull_meV_per_atom": 0, "magnetic_order": "none"}, "run_times": {"this_property": ["r²SCAN single point with band energies, 6 runs (60 atoms, 12 k-points): from 22 s (bands at 21 k-points) to 4.1 min (bands at 320 k-points) on 16 vCPUs (AMD EPYC), summing to 12 min.", "BoltzTraP2, band interpolation and Boltzmann transport (60 atoms, 27 bands, 454 irreducible k-points): 20 s on 4 vCPUs (AMD EPYC).", "Together these used 3.3 vCPU-hours."]}}